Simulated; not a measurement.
{"formula": "CrNi3Pd12", "space_group": "P4/mmm", "property": "relaxed structure and formation energy", "method": {"name": "r²SCAN", "program": "dft", "known_error": "On magnetic metals in our tests, it missed measured formation enthalpies by 0.08 eV per atom and volumes by 2% on average. Its competing phases and elements may have used any of our builds. Put on one zero, their energies agreed within 0.13 meV per atom in nine of ten, but about one magnetic run in fifty ended in another state."}, "notes": ["A learned potential took the relaxation's first steps, and DFT finished it. No distortion of lower symmetry was looked for, except any that an order of spins or orbitals brings, so the crystal may be unstable against one.", "The hull is built from a list of measured and predicted phases of these elements, in the same method. Most of those were relaxed by a learned potential and then loosely by DFT, which in a few left the potential's cell as it was.", "In our tests the cohesive energies of 22 transition metals missed by 0.4 eV per atom on average, and a compound carries its elements' errors in proportion.", "The states at the Fermi level are averaged over about 0.1 eV.", "A label such as Ni1 counts that element's sites, in the structure's order.", "Our list of phases has no other structure of this formula, so none was compared.", "r²SCAN puts the magnetic metals Cr, Fe and Co too low in energy beside many of their compounds, so one that has been made can seem unstable, most of all where that element is among its competing phases. In our tests, the formation energies of CoSb, Co₂P, Zr₂Co, HfCo₂, FeGe, FeSi and Cr₃Si lay about 0.1 to 0.2 eV per atom above measured ones, but those of Pt's alloys with Cr or Fe (CrPt₃, FePt, FePt₃ and Fe₃Pt) lay about as far below.", "r²SCAN can give a metal moments that are too large, or that the real one lacks, and can choose the wrong order."], "structure": {"cell": {"a": 3.84, "c": 15.401}, "sites": [["Cr", "1a", 0, 0, 0], ["Ni", "1b", 0, 0, 0.5], ["Ni", "2g", 0, 0, 0.2529], ["Pd", "1c", 0.5, 0.5, 0], ["Pd", "1d", 0.5, 0.5, 0.5], ["Pd", "2h", 0.5, 0.5, 0.2525], ["Pd", "4i", 0, 0.5, 0.1285], ["Pd", "4i", 0, 0.5, 0.3763]], "relaxed_in": "r²SCAN", "before_relaxation": {"source": "a calculated one from the Alexandria database", "space_group": "P4/mmm", "cell": {"a": 3.881, "c": 15.488}, "sites": [["Cr", "1a", 0, 0, 0], ["Ni", "1b", 0, 0, 0.5], ["Ni", "2g", 0, 0, 0.2522], ["Pd", "1c", 0.5, 0.5, 0], ["Pd", "1d", 0.5, 0.5, 0.5], ["Pd", "2h", 0.5, 0.5, 0.2516], ["Pd", "4i", 0, 0.5, 0.1268], ["Pd", "4i", 0, 0.5, 0.376]]}}, "values": {"formation_energy_eV_per_atom": -0.009, "energy_above_hull_meV_per_atom": 48, "cohesive_energy_eV_per_atom": 4.17, "band_gap_eV": 0.0, "states_at_fermi_level_per_eV_per_atom": 1.31, "unenhanced_sommerfeld_coefficient_mJ_per_K2_per_mol_of_atoms": 3.08, "density_g_per_cm3": 11.01, "volume_Å3_per_atom": 14.19, "magnetic_order": "ferrimagnetic", "kind_of_order_is_decided_in_this_method": true, "net_moment_μB_per_formula_unit": 2.79, "dimensions_of_bonding": 3, "is_polar": false, "nearest_neighbours_Å": {"Ni–Pd": 2.7, "Pd–Pd": 2.7, "Cr–Pd": 2.72}, "neighbours": {"Cr": "12 Pd (4 at 2.72 and 8 at 2.76 Å) [cuboctahedron]", "Ni1 and Ni2": "12 Pd at 2.70 to 2.72 Å [cuboctahedron]", "Pd1": "4 Cr at 2.72 Å and 8 Pd at 2.76 Å [cuboctahedron]", "Pd2, Pd3 and Pd5": "8 Pd at 2.70 to 2.72 Å and 4 Ni at 2.70 to 2.72 Å [cuboctahedron]", "Pd4": "8 Pd (2 at 2.71, 4 at 2.72 and 2 at 2.76 Å), 2 Ni at 2.71 Å and 2 Cr at 2.76 Å [cuboctahedron]"}, "shortest_distances_of_other_pairs_Å": {"Ni–Ni": 3.8, "Cr–Cr": 3.84, "Cr–Ni": 3.9}, "lowest_mixture_of_other_formulas": [{"formula": "NiPd3", "space_group": "P4/mmm", "share_of_atoms": 0.75, "formation_energy_eV_per_atom": -0.023, "structure_is_by_analogy": true}, {"formula": "CrPd3", "space_group": "Pm-3m", "share_of_atoms": 0.25, "formation_energy_eV_per_atom": -0.161, "structure_is_from": "the Materials Project"}], "energy_above_that_mixture_meV_per_atom": 48}, "notes_on_the_results": {"notes": ["The formation energy is relative to antiferromagnetic bcc Cr, ferromagnetic fcc Ni and fcc Pd (ferromagnetic in r²SCAN, unlike the real metal; the moments lower that metal by about 10 meV per Pd atom)."]}, "run_times": {"relaxation_and_ground_state": ["The learned potential PET-OMat, first guess at the structure, which DFT may not use (16 atoms): 5 s on 4 vCPUs (AMD EPYC).", "r²SCAN single point, 3 runs (16 atoms, spin-polarised): from 44 s (36 k-points) to 2.9 min (200 k-points, light settings) on 4 vCPUs (Intel Xeon), summing to 5.2 min.", "r²SCAN single point, 10 runs (spin-polarised): from 23 s (16 atoms, 256 k-points, light settings) to 14 min (32 atoms, 360 k-points) on 16 vCPUs, summing to 37 min.", "r²SCAN relaxation, 3 runs (spin-polarised): from 2.5 min (16 atoms, 196 k-points, 5 steps) to 20 min (32 atoms, 80 k-points, 6 steps) on 16 vCPUs (Intel Xeon), summing to 29 min.", "r²SCAN single point (16 atoms, 196 k-points, spin-polarised, light settings): 35 s on 4 vCPUs (Intel Xeon).", "r²SCAN single point (16 atoms, 864 k-points, spin-polarised): 71 s on 16 vCPUs (Intel Xeon).", "r²SCAN relaxation, 2 runs (spin-polarised): 22 s (16 atoms, 196 k-points, 4 steps) and 30 min (32 atoms, 360 k-points, 12 steps) on 16 vCPUs (Intel Xeon).", "r²SCAN single point with band energies (16 atoms, 864 k-points, bands at 111 k-points, spin-polarised): 1.9 min on 16 vCPUs (Intel Xeon).", "Together these used 27 vCPU-hours."]}}